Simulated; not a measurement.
{"material": "amorphous Al₀.₆Y₀.₄O₁.₅ on GaN", "family": "amorphous insulators on GaN and silicon carbide", "design": {"channel": "GaN", "host": "Al", "guest": "Y", "share": 0.4, "nitrogen": 0}, "what": "one periodic stack of amorphous Al₀.₆Y₀.₄O₁.₅ and GaN(0001), with two interfaces", "formula": "Al29Ga120Y19H18N120O81", "method": "Quenched from the melt with the learned potential PET-MAD, and partly relaxed in r²SCAN with the channel's inner planes held. The barriers use this stack's line-up, HSE06 edges for the channel, and dielectric-dependent PBE0 edges for the vibrating glass. The channel is two mirrored halves, whose backs are capped with hydrogen and face each other across a gap.", "check_against_measurements": {"summary": "Barriers for holes were compared with 18 photoemission values from three groups, mostly of simple oxides on GaN. A change of insulator within one group's values was 0.63 eV off, against 1.03 eV for predicting no change, but among the metal oxides alone it was hardly better than predicting no change. Barriers for electrons failed the same check (1.6 eV off, no better than no change), and oxynitrides, the interface's own dipole and the other properties are unchecked.", "properties": {"barrier for holes": {"bar": "missed, with an error in a change of 0.63 eV, where 0.5 was allowed and predicting no change gives 1.03", "least_change_taken_as_resolved": "0.65 eV"}}, "failed": {"barrier for electrons": "an error in a change of 1.63 eV, against a bar of 0.50 and 1.60 for predicting no change"}}, "known_limit": "Against 12 measured cases on GaN and SiC, ten of this method's conduction edges were within about 0.8 eV, as often high as low. MgO's was about 3 eV too low, and that of an oxide of Al and Ti 1.5 eV too high. So a change in the barrier for electrons between insulators was no better than predicting none.", "caveats": ["By our own rule, a cell is partly crystallised if its cations' strongest Bragg peak is over half a perfect crystal's. Glassy ones have 0.15 to 0.4 of it, and some lie between.", "The hybrid's gaps of these glasses can miss those of real films by about 2 eV either way. Silica's is 9.9 eV against a measured 8.9 (Afanas'ev and Stesmans, 2000), and MgO's barriers on GaN are 2.3 eV for holes and 0.1 for electrons, against a measured 1.2 and 2.8 (Supardan and colleagues, 2019)."], "against_photoemission": "This very pair wasn't compared. In the check's Al₂O₃ on GaN, the insulator's conduction edge over the channel's valence edge is 0.13 eV above the median of 3 series of measurements (whose values span 0.8 eV), and the barrier for holes is within 0.1 eV of the median of 2 series of measurements (whose values span 0.8 eV). In the check's Al₀.₆₄Ti₀.₃₆O₁.₆₈ on GaN, the insulator's conduction edge over the channel's valence edge is 1.55 eV above one group's measured value, and the barrier for holes is 0.66 eV above one group's measured value. This design may miss by another amount.", "quench_ps": 13.8, "partly_crystallised": false, "strongest_bragg_peak_of_the_cations": 0.244, "barriers_ev": {"electrons": 2.307, "holes": 1.173}, "r2scan_gap_at_one_k_point_ev": 2.238, "largest_force_left_ev_angstrom": 0.238, "structure_from_learned_potential": {"lattice_angstrom": [[9.567, 5.524, 0.0], [-9.567, 5.524, 0.0], [0.0, 0.0, 46.427]], "sites_fractional": [["Ga", 0.9979, 0.5006, 0.6026], ["Ga", 0.1656, 0.8319, 0.6044], ["Ga", 0.9967, 0.0007, 0.6036], ["Ga", 0.1574, 0.3325, 0.6029], ["Ga", 0.3279, 0.6623, 0.6048], ["Ga", 0.3292, 0.1586, 0.6017], ["Ga", 0.5005, 0.5106, 0.6059], ["Ga", 0.6652, 0.8358, 0.6039], ["Ga", 0.4994, 0.9949, 0.6028], ["Ga", 0.6687, 0.335, 0.6054], ["Ga", 0.8302, 0.67, 0.6065], ["Ga", 0.8313, 0.1688, 0.6061], ["N", 0.1655, 0.6666, 0.5901], ["N", 0.3333, 0.9957, 0.5891], ["N", 0.1642, 0.167, 0.5902], ["N", 0.3304, 0.4972, 0.5908], ["N", 0.4954, 0.8264, 0.5901], ["N", 0.4992, 0.3373, 0.5932], ["N", 0.6654, 0.6686, 0.5907], ["N", 0.8315, 0.0036, 0.5905], ["N", 0.665, 0.1678, 0.5908], ["N", 0.8304, 0.5042, 0.5913], ["N", 0.9977, 0.8327, 0.5912], ["N", 0.9938, 0.3315, 0.5892], ["Ga", 0.167, 0.667, 0.5483], ["Ga", 0.3333, 0.9987, 0.5477], ["Ga", 0.1659, 0.1667, 0.5481], ["Ga", 0.3335, 0.4999, 0.5486], ["Ga", 0.4993, 0.8319, 0.5482], ["Ga", 0.5007, 0.3348, 0.5493], ["Ga", 0.6668, 0.6669, 0.5487], ["Ga", 0.8331, 0.0011, 0.5486], ["Ga", 0.6672, 0.1671, 0.5487], ["Ga", 0.8328, 0.501, 0.5488], ["Ga", 0.9995, 0.8327, 0.5489], ["Ga", 0.9986, 0.3324, 0.5479], ["N", 0.0, 0.5, 0.5346], ["N", 0.1667, 0.8333, 0.5346], ["N", 0.0, 0.0, 0.5346], ["N", 0.1667, 0.3333, 0.5346], ["N", 0.3333, 0.6667, 0.5346], ["N", 0.3333, 0.1667, 0.5346], ["N", 0.5, 0.5, 0.5346], ["N", 0.6667, 0.8333, 0.5346], ["N", 0.5, 0.0, 0.5346], ["N", 0.6667, 0.3333, 0.5346], ["N", 0.8333, 0.6667, 0.5346], ["N", 0.8333, 0.1667, 0.5346], ["Ga", 0.0, 0.5, 0.4925], ["Ga", 0.1667, 0.8333, 0.4925], ["Ga", 0.0, 0.0, 0.4925], ["Ga", 0.1667, 0.3333, 0.4925], ["Ga", 0.3333, 0.6667, 0.4925], ["Ga", 0.3333, 0.1667, 0.4925], ["Ga", 0.5, 0.5, 0.4925], ["Ga", 0.6667, 0.8333, 0.4925], ["Ga", 0.5, 0.0, 0.4925], ["Ga", 0.6667, 0.3333, 0.4925], ["Ga", 0.8333, 0.6667, 0.4925], ["Ga", 0.8333, 0.1667, 0.4925], ["N", 0.1667, 0.6667, 0.4787], ["N", 0.3333, 1.0, 0.4787], ["N", 0.1667, 0.1667, 0.4787], ["N", 0.3333, 0.5, 0.4787], ["N", 0.5, 0.8333, 0.4787], ["N", 0.5, 0.3333, 0.4787], ["N", 0.6667, 0.6667, 0.4787], ["N", 0.8333, 1.0, 0.4787], ["N", 0.6667, 0.1667, 0.4787], ["N", 0.8333, 0.5, 0.4787], ["N", 0.0, 0.8333, 0.4787], ["N", 1.0, 0.3333, 0.4787], ["Ga", 0.1667, 0.6667, 0.4365], ["Ga", 0.3333, 1.0, 0.4365], ["Ga", 0.1667, 0.1667, 0.4365], ["Ga", 0.3333, 0.5, 0.4365], ["Ga", 0.5, 0.8333, 0.4365], ["Ga", 0.5, 0.3333, 0.4365], ["Ga", 0.6667, 0.6667, 0.4365], ["Ga", 0.8333, 1.0, 0.4365], ["Ga", 0.6667, 0.1667, 0.4365], ["Ga", 0.8333, 0.5, 0.4365], ["Ga", 0.0, 0.8333, 0.4365], ["Ga", 1.0, 0.3333, 0.4365], ["N", 0.0, 0.5, 0.4227], ["N", 0.1667, 0.8333, 0.4227], ["N", 0.0, 0.0, 0.4227], ["N", 0.1667, 0.3333, 0.4227], ["N", 0.3333, 0.6667, 0.4227], ["N", 0.3333, 0.1667, 0.4227], ["N", 0.5, 0.5, 0.4227], ["N", 0.6667, 0.8333, 0.4227], ["N", 0.5, 0.0, 0.4227], ["N", 0.6667, 0.3333, 0.4227], ["N", 0.8333, 0.6667, 0.4227], ["N", 0.8333, 0.1667, 0.4227], ["Ga", 0.0, 0.5, 0.3806], ["Ga", 0.1667, 0.8333, 0.3806], ["Ga", 0.0, 0.0, 0.3806], ["Ga", 0.1667, 0.3333, 0.3806], ["Ga", 0.3333, 0.6667, 0.3806], ["Ga", 0.3333, 0.1667, 0.3806], ["Ga", 0.5, 0.5, 0.3806], ["Ga", 0.6667, 0.8333, 0.3806], ["Ga", 0.5, 0.0, 0.3806], ["Ga", 0.6667, 0.3333, 0.3806], ["Ga", 0.8333, 0.6667, 0.3806], ["Ga", 0.8333, 0.1667, 0.3806], ["N", 0.1667, 0.6667, 0.3668], ["N", 0.3333, 1.0, 0.3668], ["N", 0.1667, 0.1667, 0.3668], ["N", 0.3333, 0.5, 0.3668], ["N", 0.5, 0.8333, 0.3668], ["N", 0.5, 0.3333, 0.3668], ["N", 0.6667, 0.6667, 0.3668], ["N", 0.8333, 1.0, 0.3668], ["N", 0.6667, 0.1667, 0.3668], ["N", 0.8333, 0.5, 0.3668], ["N", 0.0, 0.8333, 0.3668], ["N", 1.0, 0.3333, 0.3668], ["H", 0.3333, 1.0, 0.3448], ["H", 0.1667, 0.1667, 0.3448], ["H", 0.3333, 0.5, 0.3448], ["H", 0.5, 0.8333, 0.3448], ["H", 0.6667, 0.6667, 0.3448], ["H", 0.6667, 0.1667, 0.3448], ["H", 0.8333, 0.5, 0.3448], ["H", 0.0, 0.8333, 0.3448], ["H", 1.0, 0.3333, 0.3448], ["Ga", 0.0018, 0.5043, 0.0008], ["Ga", 0.1725, 0.8432, 0.9999], ["Ga", 0.0085, 0.0093, 0.9981], ["Ga", 0.1746, 0.342, 0.0013], ["Ga", 0.3354, 0.6752, 0.9971], ["Ga", 0.3384, 0.1705, 0.9987], ["Ga", 0.5017, 0.504, 0.0003], ["Ga", 0.6695, 0.834, 0.0008], ["Ga", 0.5069, 0.0049, 0.999], ["Ga", 0.6681, 0.3334, 0.0036], ["Ga", 0.8356, 0.6678, 0.0017], ["Ga", 0.837, 0.1696, 0.9999], ["N", 0.1684, 0.6717, 0.0124], ["N", 0.3407, 0.0057, 0.014], ["N", 0.1732, 0.1743, 0.0137], ["N", 0.3388, 0.5102, 0.0136], ["N", 0.5019, 0.8352, 0.013], ["N", 0.501, 0.3381, 0.0139], ["N", 0.6689, 0.6673, 0.0144], ["N", 0.8385, 0.0029, 0.0129], ["N", 0.6725, 0.1681, 0.015], ["N", 0.8379, 0.5033, 0.015], ["N", 0.0016, 0.8387, 0.0128], ["N", 0.004, 0.3384, 0.0135], ["Ga", 0.1677, 0.6677, 0.0554], ["Ga", 0.335, 0.0012, 0.0557], ["Ga", 0.1678, 0.1673, 0.0557], ["Ga", 0.3344, 0.5021, 0.0558], ["Ga", 0.4997, 0.8334, 0.0553], ["Ga", 0.4989, 0.3336, 0.0561], ["Ga", 0.6665, 0.6665, 0.0563], ["Ga", 0.8346, 0.0005, 0.0555], ["Ga", 0.6672, 0.1656, 0.0565], ["Ga", 0.8344, 0.5006, 0.0568], ["Ga", 0.0007, 0.8347, 0.0555], ["Ga", 0.0002, 0.3337, 0.056], ["N", 0.0, 0.5, 0.0697], ["N", 0.1667, 0.8333, 0.0697], ["N", 0.0, 0.0, 0.0697], ["N", 0.1667, 0.3333, 0.0697], ["N", 0.3333, 0.6667, 0.0697], ["N", 0.3333, 0.1667, 0.0697], ["N", 0.5, 0.5, 0.0697], ["N", 0.6667, 0.8333, 0.0697], ["N", 0.5, 0.0, 0.0697], ["N", 0.6667, 0.3333, 0.0697], ["N", 0.8333, 0.6667, 0.0697], ["N", 0.8333, 0.1667, 0.0697], ["Ga", 0.0, 0.5, 0.1119], ["Ga", 0.1667, 0.8333, 0.1119], ["Ga", 0.0, 0.0, 0.1119], ["Ga", 0.1667, 0.3333, 0.1119], ["Ga", 0.3333, 0.6667, 0.1119], ["Ga", 0.3333, 0.1667, 0.1119], ["Ga", 0.5, 0.5, 0.1119], ["Ga", 0.6667, 0.8333, 0.1119], ["Ga", 0.5, 0.0, 0.1119], ["Ga", 0.6667, 0.3333, 0.1119], ["Ga", 0.8333, 0.6667, 0.1119], ["Ga", 0.8333, 0.1667, 0.1119], ["N", 0.1667, 0.6667, 0.1257], ["N", 0.3333, 1.0, 0.1257], ["N", 0.1667, 0.1667, 0.1257], ["N", 0.3333, 0.5, 0.1257], ["N", 0.5, 0.8333, 0.1257], ["N", 0.5, 0.3333, 0.1257], ["N", 0.6667, 0.6667, 0.1257], ["N", 0.8333, 1.0, 0.1257], ["N", 0.6667, 0.1667, 0.1257], ["N", 0.8333, 0.5, 0.1257], ["N", 0.0, 0.8333, 0.1257], ["N", 1.0, 0.3333, 0.1257], ["Ga", 0.1667, 0.6667, 0.1678], ["Ga", 0.3333, 1.0, 0.1678], ["Ga", 0.1667, 0.1667, 0.1678], ["Ga", 0.3333, 0.5, 0.1678], ["Ga", 0.5, 0.8333, 0.1678], ["Ga", 0.5, 0.3333, 0.1678], ["Ga", 0.6667, 0.6667, 0.1678], ["Ga", 0.8333, 1.0, 0.1678], ["Ga", 0.6667, 0.1667, 0.1678], ["Ga", 0.8333, 0.5, 0.1678], ["Ga", 0.0, 0.8333, 0.1678], ["Ga", 1.0, 0.3333, 0.1678], ["N", 0.0, 0.5, 0.1816], ["N", 0.1667, 0.8333, 0.1816], ["N", 0.0, 0.0, 0.1816], ["N", 0.1667, 0.3333, 0.1816], ["N", 0.3333, 0.6667, 0.1816], ["N", 0.3333, 0.1667, 0.1816], ["N", 0.5, 0.5, 0.1816], ["N", 0.6667, 0.8333, 0.1816], ["N", 0.5, 0.0, 0.1816], ["N", 0.6667, 0.3333, 0.1816], ["N", 0.8333, 0.6667, 0.1816], ["N", 0.8333, 0.1667, 0.1816], ["Ga", 0.0, 0.5, 0.2238], ["Ga", 0.1667, 0.8333, 0.2238], ["Ga", 0.0, 0.0, 0.2238], ["Ga", 0.1667, 0.3333, 0.2238], ["Ga", 0.3333, 0.6667, 0.2238], ["Ga", 0.3333, 0.1667, 0.2238], ["Ga", 0.5, 0.5, 0.2238], ["Ga", 0.6667, 0.8333, 0.2238], ["Ga", 0.5, 0.0, 0.2238], ["Ga", 0.6667, 0.3333, 0.2238], ["Ga", 0.8333, 0.6667, 0.2238], ["Ga", 0.8333, 0.1667, 0.2238], ["N", 0.1667, 0.6667, 0.2376], ["N", 0.3333, 1.0, 0.2376], ["N", 0.1667, 0.1667, 0.2376], ["N", 0.3333, 0.5, 0.2376], ["N", 0.5, 0.8333, 0.2376], ["N", 0.5, 0.3333, 0.2376], ["N", 0.6667, 0.6667, 0.2376], ["N", 0.8333, 1.0, 0.2376], ["N", 0.6667, 0.1667, 0.2376], ["N", 0.8333, 0.5, 0.2376], ["N", 0.0, 0.8333, 0.2376], ["N", 1.0, 0.3333, 0.2376], ["H", 0.3333, 1.0, 0.2595], ["H", 0.1667, 0.1667, 0.2595], ["H", 0.3333, 0.5, 0.2595], ["H", 0.5, 0.8333, 0.2595], ["H", 0.6667, 0.6667, 0.2595], ["H", 0.6667, 0.1667, 0.2595], ["H", 0.8333, 0.5, 0.2595], ["H", 0.0, 0.8333, 0.2595], ["H", 1.0, 0.3333, 0.2595], ["O", 0.3025, 0.6332, 0.6446], ["Y", 0.9695, 0.7649, 0.8361], ["O", 0.3122, 0.1299, 0.641], ["Al", 0.1552, 0.9711, 0.6664], ["O", 0.7589, 0.3038, 0.8589], ["O", 0.9874, 0.6867, 0.7318], ["O", 0.8724, 0.6457, 0.7947], ["O", 0.8903, 0.9188, 0.7382], ["Y", 0.3515, 0.5342, 0.8027], ["O", 0.6578, 0.6726, 0.7579], ["O", 0.9846, 0.2164, 0.8543], ["O", 0.7571, 0.1382, 0.8129], ["Al", 0.3365, 0.625, 0.878], ["O", 0.9519, 0.406, 0.795], ["Y", 0.6173, 0.0684, 0.737], ["Y", 0.0482, 0.6142, 0.7751], ["O", 0.6816, 0.8505, 0.6434], ["Y", 0.9756, 0.1532, 0.6788], ["O", 0.34, 0.5221, 0.7516], ["O", 0.6046, 0.0784, 0.9042], ["O", 0.4376, 0.6537, 0.8461], ["O", 0.1827, 0.8515, 0.852], ["O", 0.1527, 0.6421, 0.6854], ["O", 0.3253, 0.0099, 0.9141], ["O", 0.6259, 0.8613, 0.8882], ["Y", 0.3172, 0.8175, 0.8272], ["O", 0.1702, 0.1333, 0.6851], ["Al", 0.1984, 0.0258, 0.9398], ["O", 0.9738, 0.4842, 0.9574], ["O", 0.7743, 0.9286, 0.69], ["O", 0.2313, 0.3385, 0.8202], ["Al", 0.5044, 0.5538, 0.7386], ["O", 0.8761, 0.1827, 0.9602], ["O", 0.732, 0.696, 0.9117], ["O", 0.7534, 0.4235, 0.9125], ["O", 0.1161, 0.2434, 0.7325], ["O", 0.509, 0.9779, 0.6418], ["Al", 0.1698, 0.1674, 0.8082], ["Al", 0.828, 0.2459, 0.7814], ["O", 0.9997, 0.3565, 0.6864], ["Al", 0.6462, 0.1696, 0.8359], ["O", 0.2131, 0.8492, 0.7892], ["O", 0.7451, 0.7792, 0.8195], ["Al", 0.6228, 0.9439, 0.6684], ["O", 0.8435, 0.1474, 0.7527], ["Y", 0.6463, 0.6978, 0.8655], ["O", 0.6875, 0.337, 0.6462], ["Y", 0.5307, 0.178, 0.9334], ["O", 0.4926, 0.5311, 0.6481], ["Al", 0.142, 0.492, 0.6635], ["Y", 0.9807, 0.4075, 0.8416], ["O", 0.8784, 0.848, 0.8668], ["Al", 0.839, 0.8481, 0.6619], ["O", 0.4754, 0.3083, 0.6874], ["Al", 0.7058, 0.825, 0.7275], ["O", 0.3245, 0.6723, 0.9563], ["O", 0.6435, 0.0919, 0.6907], ["Y", 0.2351, 0.0461, 0.8733], ["Al", 0.8557, 0.3509, 0.6632], ["O", 0.5927, 0.872, 0.7412], ["O", 0.55, 0.4863, 0.8063], ["Al", 0.5143, 0.3684, 0.8395], ["O", 0.5169, 0.9975, 0.8465], ["Al", 0.7137, 0.6511, 0.7931], ["Y", 0.5332, 0.2943, 0.777], ["Al", 0.0328, 0.1316, 0.9289], ["O", 0.1491, 0.981, 0.7413], ["Al", 0.8093, 0.4773, 0.947], ["O", 0.8005, 0.6812, 0.6463], ["O", 0.9319, 0.5784, 0.8598], ["Y", 0.2137, 0.7843, 0.9228], ["Al", 0.264, 0.9967, 0.7688], ["O", 0.6765, 0.3338, 0.9647], ["Al", 0.9714, 0.099, 0.7533], ["O", 0.988, 0.9922, 0.6436], ["O", 0.3607, 0.5314, 0.9063], ["O", 0.0399, 0.2863, 0.9154], ["O", 0.3649, 0.269, 0.8608], ["O", 0.3533, 0.7879, 0.887], ["Al", 0.1891, 0.4351, 0.7282], ["O", 0.7995, 0.6234, 0.9619], ["O", 0.183, 0.8725, 0.9612], ["Y", 0.3012, 0.191, 0.7245], ["O", 0.1758, 0.1429, 0.9094], ["Al", 0.4405, 0.6332, 0.6749], ["O", 0.2126, 0.6178, 0.8062], ["O", 0.8416, 0.465, 0.6912], ["O", 0.4247, 0.0894, 0.7496], ["O", 0.5795, 0.6432, 0.7037], ["O", 0.9843, 0.8572, 0.6867], ["Y", 0.1848, 0.3134, 0.8753], ["Al", 0.0078, 0.5653, 0.7093], ["Y", 0.6765, 0.5063, 0.6775], ["O", 0.1433, 0.3342, 0.6432], ["O", 0.0599, 0.8596, 0.9125], ["O", 0.8309, 0.1815, 0.6462], ["O", 0.6445, 0.4925, 0.862], ["Al", 0.3433, 0.5297, 0.9439], ["O", 0.4979, 0.5332, 0.959], ["Al", 0.2877, 0.8015, 0.6703], ["O", 0.2909, 0.1545, 0.7856], ["Y", 0.3188, 0.3169, 0.6598], ["Y", 0.4967, 0.1365, 0.6682], ["O", 0.9957, 0.4798, 0.6413], ["Y", 0.8802, 0.0235, 0.8318], ["Al", 0.6723, 0.6631, 0.9468], ["O", 0.8841, 0.9887, 0.9162], ["O", 0.0077, 0.1021, 0.7899], ["O", 0.0629, 0.0501, 0.9596], ["O", 0.4558, 0.8001, 0.6818], ["Al", 0.8981, 0.8455, 0.9043], ["O", 0.1751, 0.838, 0.6437], ["O", 0.0969, 0.041, 0.8362], ["Al", 0.7719, 0.4542, 0.8755], ["O", 0.6981, 0.2648, 0.7641], ["O", 0.2841, 0.4807, 0.6915], ["Al", 0.5244, 0.9369, 0.881], ["O", 0.183, 0.3905, 0.9617], ["Y", 0.6978, 0.9849, 0.9321], ["Al", 0.012, 0.3481, 0.9474], ["O", 0.548, 0.2439, 0.8225], ["O", 0.4818, 0.3874, 0.7412], ["O", 0.0807, 0.5058, 0.7368], ["O", 0.6825, 0.8156, 0.9614], ["O", 0.1687, 0.503, 0.868], ["O", 0.5462, 0.0214, 0.9605], ["O", 0.3486, 0.1649, 0.9595], ["Al", 0.9998, 0.8493, 0.7247], ["O", 0.2996, 0.9623, 0.6867]]}, "structure_after_r2scan": {"lattice_angstrom": [[9.567, 5.524, 0.0], [-9.567, 5.524, 0.0], [0.0, 0.0, 46.427]], "sites_fractional": [["Ga", 0.9958, 0.4977, 0.603], ["Ga", 0.1638, 0.8291, 0.6049], ["Ga", 0.9947, 0.9974, 0.6042], ["Ga", 0.1553, 0.3294, 0.6034], ["Ga", 0.3256, 0.6586, 0.6052], ["Ga", 0.3272, 0.1558, 0.6021], ["Ga", 0.4975, 0.5067, 0.6062], ["Ga", 0.6634, 0.8331, 0.6043], ["Ga", 0.4971, 0.991, 0.6032], ["Ga", 0.6663, 0.3316, 0.6055], ["Ga", 0.8277, 0.6668, 0.6068], ["Ga", 0.8293, 0.1658, 0.6064], ["N", 0.1636, 0.6639, 0.5905], ["N", 0.3314, 0.9929, 0.5894], ["N", 0.1621, 0.164, 0.5905], ["N", 0.3281, 0.4943, 0.5908], ["N", 0.4935, 0.8231, 0.5902], ["N", 0.4972, 0.3343, 0.5931], ["N", 0.6632, 0.6658, 0.5909], ["N", 0.8302, 0.0011, 0.5908], ["N", 0.6628, 0.1644, 0.591], ["N", 0.8285, 0.5014, 0.5915], ["N", 0.996, 0.83, 0.5914], ["N", 0.992, 0.329, 0.5894], ["Ga", 0.1669, 0.6667, 0.5486], ["Ga", 0.3331, 0.9984, 0.548], ["Ga", 0.1655, 0.1664, 0.5484], ["Ga", 0.3331, 0.4996, 0.5487], ["Ga", 0.4991, 0.8314, 0.5484], ["Ga", 0.5004, 0.3346, 0.5494], ["Ga", 0.6665, 0.6666, 0.5489], ["Ga", 0.833, 0.001, 0.5488], ["Ga", 0.6669, 0.1667, 0.5489], ["Ga", 0.8326, 0.5009, 0.549], ["Ga", 0.9993, 0.8324, 0.5491], ["Ga", 0.9985, 0.3322, 0.5481], ["N", 0.0, 0.5, 0.5346], ["N", 0.1667, 0.8333, 0.5346], ["N", 0.0, 0.0, 0.5346], ["N", 0.1667, 0.3333, 0.5346], ["N", 0.3333, 0.6667, 0.5346], ["N", 0.3333, 0.1667, 0.5346], ["N", 0.5, 0.5, 0.5346], ["N", 0.6667, 0.8333, 0.5346], ["N", 0.5, 0.0, 0.5346], ["N", 0.6667, 0.3333, 0.5346], ["N", 0.8333, 0.6667, 0.5346], ["N", 0.8333, 0.1667, 0.5346], ["Ga", 0.0, 0.5, 0.4925], ["Ga", 0.1667, 0.8333, 0.4925], ["Ga", 0.0, 0.0, 0.4925], ["Ga", 0.1667, 0.3333, 0.4925], ["Ga", 0.3333, 0.6667, 0.4925], ["Ga", 0.3333, 0.1667, 0.4925], ["Ga", 0.5, 0.5, 0.4925], ["Ga", 0.6667, 0.8333, 0.4925], ["Ga", 0.5, 0.0, 0.4925], ["Ga", 0.6667, 0.3333, 0.4925], ["Ga", 0.8333, 0.6667, 0.4925], ["Ga", 0.8333, 0.1667, 0.4925], ["N", 0.1667, 0.6667, 0.4787], ["N", 0.3333, 1.0, 0.4787], ["N", 0.1667, 0.1667, 0.4787], ["N", 0.3333, 0.5, 0.4787], ["N", 0.5, 0.8333, 0.4787], ["N", 0.5, 0.3333, 0.4787], ["N", 0.6667, 0.6667, 0.4787], ["N", 0.8333, 1.0, 0.4787], ["N", 0.6667, 0.1667, 0.4787], ["N", 0.8333, 0.5, 0.4787], ["N", 0.0, 0.8333, 0.4787], ["N", 1.0, 0.3333, 0.4787], ["Ga", 0.1667, 0.6667, 0.4365], ["Ga", 0.3333, 1.0, 0.4365], ["Ga", 0.1667, 0.1667, 0.4365], ["Ga", 0.3333, 0.5, 0.4365], ["Ga", 0.5, 0.8333, 0.4365], ["Ga", 0.5, 0.3333, 0.4365], ["Ga", 0.6667, 0.6667, 0.4365], ["Ga", 0.8333, 1.0, 0.4365], ["Ga", 0.6667, 0.1667, 0.4365], ["Ga", 0.8333, 0.5, 0.4365], ["Ga", 0.0, 0.8333, 0.4365], ["Ga", 1.0, 0.3333, 0.4365], ["N", 0.0, 0.5, 0.4227], ["N", 0.1667, 0.8333, 0.4227], ["N", 0.0, 0.0, 0.4227], ["N", 0.1667, 0.3333, 0.4227], ["N", 0.3333, 0.6667, 0.4227], ["N", 0.3333, 0.1667, 0.4227], ["N", 0.5, 0.5, 0.4227], ["N", 0.6667, 0.8333, 0.4227], ["N", 0.5, 0.0, 0.4227], ["N", 0.6667, 0.3333, 0.4227], ["N", 0.8333, 0.6667, 0.4227], ["N", 0.8333, 0.1667, 0.4227], ["Ga", 0.0, 0.5, 0.3806], ["Ga", 0.1667, 0.8333, 0.3806], ["Ga", 0.0, 0.0, 0.3806], ["Ga", 0.1667, 0.3333, 0.3806], ["Ga", 0.3333, 0.6667, 0.3806], ["Ga", 0.3333, 0.1667, 0.3806], ["Ga", 0.5, 0.5, 0.3806], ["Ga", 0.6667, 0.8333, 0.3806], ["Ga", 0.5, 0.0, 0.3806], ["Ga", 0.6667, 0.3333, 0.3806], ["Ga", 0.8333, 0.6667, 0.3806], ["Ga", 0.8333, 0.1667, 0.3806], ["N", 0.1667, 0.6667, 0.3668], ["N", 0.3333, 1.0, 0.3668], ["N", 0.1667, 0.1667, 0.3668], ["N", 0.3333, 0.5, 0.3668], ["N", 0.5, 0.8333, 0.3668], ["N", 0.5, 0.3333, 0.3668], ["N", 0.6667, 0.6667, 0.3668], ["N", 0.8333, 1.0, 0.3668], ["N", 0.6667, 0.1667, 0.3668], ["N", 0.8333, 0.5, 0.3668], ["N", 0.0, 0.8333, 0.3668], ["N", 1.0, 0.3333, 0.3668], ["H", 0.3333, 1.0, 0.3448], ["H", 0.1667, 0.1667, 0.3448], ["H", 0.3333, 0.5, 0.3448], ["H", 0.5, 0.8333, 0.3448], ["H", 0.6667, 0.6667, 0.3448], ["H", 0.6667, 0.1667, 0.3448], ["H", 0.8333, 0.5, 0.3448], ["H", 0.0, 0.8333, 0.3448], ["H", 1.0, 0.3333, 0.3448], ["Ga", 0.0048, 0.5039, 0.0008], ["Ga", 0.1737, 0.8373, 0.997], ["Ga", 0.0093, 0.0083, 0.9974], ["Ga", 0.1763, 0.3411, 0.0019], ["Ga", 0.3386, 0.6727, 0.9976], ["Ga", 0.3365, 0.1658, 0.9986], ["Ga", 0.5034, 0.5025, 0.0004], ["Ga", 0.67, 0.8324, 0.0016], ["Ga", 0.5071, 0.0025, 0.0009], ["Ga", 0.6708, 0.3346, 0.9997], ["Ga", 0.8374, 0.6682, 0.001], ["Ga", 0.8391, 0.171, 0.0012], ["N", 0.1709, 0.6704, 0.0126], ["N", 0.3383, 0.001, 0.0137], ["N", 0.1734, 0.1721, 0.0135], ["N", 0.3413, 0.5076, 0.0143], ["N", 0.5039, 0.8341, 0.014], ["N", 0.5032, 0.3349, 0.0126], ["N", 0.6705, 0.6658, 0.0146], ["N", 0.84, 0.0028, 0.013], ["N", 0.674, 0.1722, 0.0146], ["N", 0.8378, 0.5018, 0.0139], ["N", 0.0049, 0.8383, 0.0119], ["N", 0.0066, 0.3385, 0.0143], ["Ga", 0.1679, 0.6681, 0.0551], ["Ga", 0.3336, 0.9998, 0.0554], ["Ga", 0.1677, 0.167, 0.0556], ["Ga", 0.3348, 0.5019, 0.056], ["Ga", 0.4997, 0.8329, 0.0558], ["Ga", 0.4999, 0.3331, 0.0553], ["Ga", 0.6669, 0.6662, 0.0563], ["Ga", 0.835, 0.0004, 0.0555], ["Ga", 0.6674, 0.1674, 0.0562], ["Ga", 0.8337, 0.4999, 0.056], ["Ga", 0.0014, 0.8347, 0.0548], ["Ga", 0.0008, 0.3342, 0.0563], ["N", 0.0, 0.5, 0.0697], ["N", 0.1667, 0.8333, 0.0697], ["N", 0.0, 0.0, 0.0697], ["N", 0.1667, 0.3333, 0.0697], ["N", 0.3333, 0.6667, 0.0697], ["N", 0.3333, 0.1667, 0.0697], ["N", 0.5, 0.5, 0.0697], ["N", 0.6667, 0.8333, 0.0697], ["N", 0.5, 0.0, 0.0697], ["N", 0.6667, 0.3333, 0.0697], ["N", 0.8333, 0.6667, 0.0697], ["N", 0.8333, 0.1667, 0.0697], ["Ga", 0.0, 0.5, 0.1119], ["Ga", 0.1667, 0.8333, 0.1119], ["Ga", 0.0, 0.0, 0.1119], ["Ga", 0.1667, 0.3333, 0.1119], ["Ga", 0.3333, 0.6667, 0.1119], ["Ga", 0.3333, 0.1667, 0.1119], ["Ga", 0.5, 0.5, 0.1119], ["Ga", 0.6667, 0.8333, 0.1119], ["Ga", 0.5, 0.0, 0.1119], ["Ga", 0.6667, 0.3333, 0.1119], ["Ga", 0.8333, 0.6667, 0.1119], ["Ga", 0.8333, 0.1667, 0.1119], ["N", 0.1667, 0.6667, 0.1257], ["N", 0.3333, 1.0, 0.1257], ["N", 0.1667, 0.1667, 0.1257], ["N", 0.3333, 0.5, 0.1257], ["N", 0.5, 0.8333, 0.1257], ["N", 0.5, 0.3333, 0.1257], ["N", 0.6667, 0.6667, 0.1257], ["N", 0.8333, 1.0, 0.1257], ["N", 0.6667, 0.1667, 0.1257], ["N", 0.8333, 0.5, 0.1257], ["N", 0.0, 0.8333, 0.1257], ["N", 1.0, 0.3333, 0.1257], ["Ga", 0.1667, 0.6667, 0.1678], ["Ga", 0.3333, 1.0, 0.1678], ["Ga", 0.1667, 0.1667, 0.1678], ["Ga", 0.3333, 0.5, 0.1678], ["Ga", 0.5, 0.8333, 0.1678], ["Ga", 0.5, 0.3333, 0.1678], ["Ga", 0.6667, 0.6667, 0.1678], ["Ga", 0.8333, 1.0, 0.1678], ["Ga", 0.6667, 0.1667, 0.1678], ["Ga", 0.8333, 0.5, 0.1678], ["Ga", 0.0, 0.8333, 0.1678], ["Ga", 1.0, 0.3333, 0.1678], ["N", 0.0, 0.5, 0.1816], ["N", 0.1667, 0.8333, 0.1816], ["N", 0.0, 0.0, 0.1816], ["N", 0.1667, 0.3333, 0.1816], ["N", 0.3333, 0.6667, 0.1816], ["N", 0.3333, 0.1667, 0.1816], ["N", 0.5, 0.5, 0.1816], ["N", 0.6667, 0.8333, 0.1816], ["N", 0.5, 0.0, 0.1816], ["N", 0.6667, 0.3333, 0.1816], ["N", 0.8333, 0.6667, 0.1816], ["N", 0.8333, 0.1667, 0.1816], ["Ga", 0.0, 0.5, 0.2238], ["Ga", 0.1667, 0.8333, 0.2238], ["Ga", 0.0, 0.0, 0.2238], ["Ga", 0.1667, 0.3333, 0.2238], ["Ga", 0.3333, 0.6667, 0.2238], ["Ga", 0.3333, 0.1667, 0.2238], ["Ga", 0.5, 0.5, 0.2238], ["Ga", 0.6667, 0.8333, 0.2238], ["Ga", 0.5, 0.0, 0.2238], ["Ga", 0.6667, 0.3333, 0.2238], ["Ga", 0.8333, 0.6667, 0.2238], ["Ga", 0.8333, 0.1667, 0.2238], ["N", 0.1667, 0.6667, 0.2376], ["N", 0.3333, 1.0, 0.2376], ["N", 0.1667, 0.1667, 0.2376], ["N", 0.3333, 0.5, 0.2376], ["N", 0.5, 0.8333, 0.2376], ["N", 0.5, 0.3333, 0.2376], ["N", 0.6667, 0.6667, 0.2376], ["N", 0.8333, 1.0, 0.2376], ["N", 0.6667, 0.1667, 0.2376], ["N", 0.8333, 0.5, 0.2376], ["N", 0.0, 0.8333, 0.2376], ["N", 1.0, 0.3333, 0.2376], ["H", 0.3333, 1.0, 0.2595], ["H", 0.1667, 0.1667, 0.2595], ["H", 0.3333, 0.5, 0.2595], ["H", 0.5, 0.8333, 0.2595], ["H", 0.6667, 0.6667, 0.2595], ["H", 0.6667, 0.1667, 0.2595], ["H", 0.8333, 0.5, 0.2595], ["H", 0.0, 0.8333, 0.2595], ["H", 1.0, 0.3333, 0.2595], ["O", 0.2972, 0.6242, 0.6449], ["Y", 0.9837, 0.7843, 0.8316], ["O", 0.3092, 0.1257, 0.6413], ["Al", 0.1471, 0.9631, 0.6671], ["O", 0.7669, 0.3097, 0.8604], ["O", 0.9813, 0.677, 0.7322], ["O", 0.8719, 0.6472, 0.7921], ["O", 0.8821, 0.9086, 0.7395], ["Y", 0.3464, 0.5297, 0.802], ["O", 0.6497, 0.6614, 0.7564], ["O", 0.9851, 0.217, 0.8554], ["O", 0.7476, 0.1354, 0.8143], ["Al", 0.3409, 0.6187, 0.8793], ["O", 0.9461, 0.3957, 0.7935], ["Y", 0.6021, 0.0539, 0.738], ["Y", 0.0386, 0.6043, 0.7756], ["O", 0.6796, 0.8472, 0.6437], ["Y", 0.9687, 0.1454, 0.6799], ["O", 0.3316, 0.5122, 0.7517], ["O", 0.6076, 0.0623, 0.9065], ["O", 0.4308, 0.6356, 0.8466], ["O", 0.1773, 0.8394, 0.8618], ["O", 0.1465, 0.6345, 0.6857], ["O", 0.3166, 0.0005, 0.9125], ["O", 0.6686, 0.9081, 0.8663], ["Y", 0.3035, 0.8011, 0.8332], ["O", 0.1641, 0.1245, 0.6859], ["Al", 0.1856, 0.0025, 0.9395], ["O", 0.9773, 0.4794, 0.9592], ["O", 0.7657, 0.917, 0.691], ["O", 0.2128, 0.3385, 0.82], ["Al", 0.4938, 0.5404, 0.738], ["O", 0.8755, 0.1846, 0.9614], ["O", 0.7135, 0.7108, 0.9108], ["O", 0.8467, 0.5051, 0.9088], ["O", 0.1054, 0.2313, 0.7333], ["O", 0.502, 0.9685, 0.6422], ["Al", 0.1572, 0.1659, 0.8094], ["Al", 0.8161, 0.2347, 0.7815], ["O", 0.9942, 0.3489, 0.6868], ["Al", 0.6462, 0.1788, 0.8372], ["O", 0.1895, 0.8502, 0.7981], ["O", 0.7515, 0.7796, 0.8175], ["Al", 0.6153, 0.9335, 0.6693], ["O", 0.8304, 0.1332, 0.7535], ["Y", 0.6506, 0.6997, 0.861], ["O", 0.6829, 0.3313, 0.6463], ["Y", 0.5135, 0.15, 0.9351], ["O", 0.4864, 0.5216, 0.6481], ["Al", 0.137, 0.4839, 0.6638], ["Y", 0.9913, 0.4083, 0.8394], ["O", 0.8813, 0.8376, 0.8657], ["Al", 0.8342, 0.8405, 0.6628], ["O", 0.4708, 0.299, 0.688], ["Al", 0.6982, 0.8155, 0.7284], ["O", 0.34, 0.6666, 0.9583], ["O", 0.635, 0.0805, 0.6914], ["Y", 0.2601, 0.0653, 0.8708], ["Al", 0.8512, 0.3448, 0.6634], ["O", 0.5827, 0.8598, 0.7421], ["O", 0.5505, 0.492, 0.8065], ["Al", 0.5266, 0.3837, 0.8394], ["O", 0.4939, 0.0168, 0.8489], ["Al", 0.7141, 0.6503, 0.7914], ["Y", 0.5236, 0.2851, 0.7776], ["Al", 0.0389, 0.1292, 0.9267], ["O", 0.1397, 0.9665, 0.7444], ["Al", 0.8267, 0.4904, 0.9451], ["O", 0.7958, 0.6748, 0.6467], ["O", 0.9441, 0.583, 0.8501], ["Y", 0.1809, 0.7743, 0.9099], ["Al", 0.2499, 0.9891, 0.7737], ["O", 0.6803, 0.3392, 0.9593], ["Al", 0.9606, 0.0883, 0.7548], ["O", 0.9856, 0.9835, 0.6444], ["O", 0.3588, 0.5215, 0.9071], ["O", 0.0437, 0.2855, 0.9161], ["O", 0.3732, 0.2895, 0.8595], ["O", 0.3806, 0.7908, 0.8864], ["Al", 0.1796, 0.4234, 0.7287], ["O", 0.8003, 0.6261, 0.961], ["O", 0.1765, 0.8485, 0.958], ["Y", 0.292, 0.172, 0.7254], ["O", 0.1794, 0.1433, 0.9064], ["Al", 0.432, 0.6231, 0.6752], ["O", 0.2084, 0.6151, 0.8071], ["O", 0.8358, 0.457, 0.6915], ["O", 0.4103, 0.0701, 0.7539], ["O", 0.5674, 0.6291, 0.7033], ["O", 0.9784, 0.8503, 0.6881], ["Y", 0.1857, 0.3154, 0.8754], ["Al", 0.0021, 0.5568, 0.7097], ["Y", 0.6703, 0.4974, 0.6777], ["O", 0.139, 0.3273, 0.6435], ["O", 0.0445, 0.8627, 0.9147], ["O", 0.8269, 0.1761, 0.6466], ["O", 0.6588, 0.4999, 0.8625], ["Al", 0.3455, 0.5225, 0.9447], ["O", 0.5017, 0.5278, 0.9592], ["Al", 0.2814, 0.7952, 0.6713], ["O", 0.2818, 0.1538, 0.7874], ["Y", 0.3131, 0.3087, 0.661], ["Y", 0.4924, 0.1296, 0.6682], ["O", 0.9916, 0.4734, 0.6416], ["Y", 0.8587, 0.0189, 0.836], ["Al", 0.6709, 0.6641, 0.9465], ["O", 0.8815, 0.9955, 0.914], ["O", 0.9951, 0.0906, 0.7915], ["O", 0.0597, 0.046, 0.9584], ["O", 0.4483, 0.7906, 0.6824], ["Al", 0.8884, 0.8474, 0.9029], ["O", 0.1714, 0.8333, 0.6444], ["O", 0.1052, 0.0428, 0.8379], ["Al", 0.8009, 0.4767, 0.8724], ["O", 0.686, 0.2529, 0.7644], ["O", 0.2752, 0.4705, 0.6919], ["Al", 0.5432, 0.9467, 0.8779], ["O", 0.1854, 0.3839, 0.9623], ["Y", 0.7109, 0.9973, 0.9367], ["Al", 0.0165, 0.3465, 0.9481], ["O", 0.5584, 0.2598, 0.8229], ["O", 0.4672, 0.3725, 0.7416], ["O", 0.0742, 0.4969, 0.7371], ["O", 0.6865, 0.8167, 0.9624], ["O", 0.1671, 0.5156, 0.8705], ["O", 0.552, 0.02, 0.9629], ["O", 0.3377, 0.1434, 0.9596], ["Al", 0.9921, 0.8394, 0.7262], ["O", 0.2938, 0.9571, 0.6878]]}, "definitions": "The barrier for holes is the channel's valence edge less the insulator's, and that for electrons is the insulator's conduction edge less the channel's. By our own rule, the glass's valence edge passes over one filled level for every 20 anions, which in oxides usually puts it 0.2 to 0.7 eV under the highest, and with nitrogen can put it further. Its conduction edge passes over up to as many empty levels that are spread over fewer than ten atoms.", "run_times": ["r²SCAN and HSE06 on the channel's crystal (4 atoms): 11 s on 16 vCPUs (Intel Xeon).", "melt, quench and vibrations of the glass with PET-MAD, 6 runs (110 atoms): 780 to 2,327 s each on 4 vCPUs (AMD EPYC, Intel Xeon).", "r²SCAN relaxation of the glass in the DFT code, 6 runs (110 atoms): 88 to 298 s each on 16 vCPUs (AMD EPYC, Intel Xeon).", "levels of the glass in the DFT code, once with HSE06 and twice with dielectric-dependent PBE0, 6 runs (110 atoms): 151 to 569 s each on 16 vCPUs (AMD EPYC).", "melt and quench of the insulator on the channel with PET-MAD, 10 runs (297 atoms): 624 to 1,749 s each on 16 vCPUs (AMD EPYC, Intel Xeon).", "r²SCAN relaxation of the stack in the DFT code, 10 runs (387 atoms): 371 to 1,001 s each on 16 vCPUs (AMD EPYC, Intel Xeon)."]}